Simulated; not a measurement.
{"formula": "Fe4NiGa2", "space_group": "R-3m", "property": "relaxed structure and formation energy", "method": {"name": "r²SCAN", "program": "dft", "known_error": "On magnetic metals in our tests, it missed measured formation enthalpies by 0.08 eV per atom and volumes by 2% on average. Its competing phases and elements may have used any of our builds. Put on one zero, their energies agreed within 0.13 meV per atom in nine of ten, but about one magnetic run in fifty ended in another state."}, "notes": ["A learned potential took the relaxation's first steps, and DFT finished it. No distortion of lower symmetry was looked for, except any that an order of spins or orbitals brings, so the crystal may be unstable against one.", "The hull is built from a list of measured and predicted phases of these elements, in the same method. Most of those were relaxed by a learned potential and then loosely by DFT, which in a few left the potential's cell as it was.", "In our tests the cohesive energies of 22 transition metals missed by 0.4 eV per atom on average, and a compound carries its elements' errors in proportion.", "The states at the Fermi level are averaged over about 0.1 eV.", "A label such as Fe1 counts that element's sites, in the structure's order.", "The formation energy is relative to ferromagnetic bcc Fe, ferromagnetic fcc Ni and α-Ga.", "Our list of phases has no other structure of this formula, so none was compared.", "r²SCAN puts the magnetic metals Cr, Fe and Co too low in energy beside many of their compounds, so one that has been made can seem unstable, most of all where that element is among its competing phases. In our tests, the formation energies of CoSb, Co₂P, Zr₂Co, HfCo₂, FeGe, FeSi and Cr₃Si lay about 0.1 to 0.2 eV per atom above measured ones, but those of Pt's alloys with Cr or Fe (CrPt₃, FePt, FePt₃ and Fe₃Pt) lay about as far below.", "r²SCAN can give a metal moments that are too large, or that the real one lacks, and can choose the wrong order."], "caution": "Some of these results are doubtful; see the notes after them.", "values": {"formation_energy_eV_per_atom": -0.15, "energy_above_hull_meV_per_atom": 43, "cohesive_energy_eV_per_atom": 4.29, "band_gap_eV": 0.0, "states_at_fermi_level_per_eV_per_atom": 0.41, "unenhanced_sommerfeld_coefficient_mJ_per_K2_per_mol_of_atoms": 0.97, "density_g_per_cm3": 8.29, "volume_Å3_per_atom": 12.06, "magnetic_order": "antiferromagnetic", "kind_of_order_is_decided_in_this_method": false, "net_moment_μB_per_formula_unit": 0.0, "dimensions_of_bonding": 3, "is_polar": false, "nearest_neighbours_Å": {"Fe–Fe": 2.4, "Fe–Ni": 2.48, "Fe–Ga": 2.49}, "neighbours": {"Fe1": "9 Fe (3 at 2.46, 3 at 2.53 and 3 at 2.88 Å), 1 Ni at 2.48 Å and 4 Ga (1 at 2.53 and 3 at 2.83 Å)", "Fe2": "7 Fe (1 at 2.40, 3 at 2.46 and 3 at 2.88 Å), 4 Ga (3 at 2.49 and 1 at 2.65 Å) and 3 Ni at 2.93 Å", "Ni": "8 Fe (2 at 2.48 and 6 at 2.93 Å) and 6 Ga at 2.51 Å", "Ga": "8 Fe at 2.49 to 2.83 Å, 3 Ni at 2.51 Å and 3 Ga at 2.96 Å"}, "lowest_mixture_of_other_formulas": [{"formula": "Fe5Ga", "space_group": "C2/m", "share_of_atoms": 0.514, "formation_energy_eV_per_atom": -0.09, "structure_is_by_analogy": true}, {"formula": "Ni2Ga3", "space_group": "P-3m1", "share_of_atoms": 0.333, "formation_energy_eV_per_atom": -0.426, "structure_is_from": "the Materials Project"}, {"formula": "Fe15Ni", "space_group": "Pm-3m", "share_of_atoms": 0.152, "formation_energy_eV_per_atom": -0.029, "structure_is_by_analogy": true}], "energy_above_that_mixture_meV_per_atom": 43}, "structure": {"cell": {"a": 4.062, "c": 17.715}, "sites": [["Fe", "6c", 0, 0, 0.1399], ["Fe", "6c", 0, 0, 0.4322], ["Ni", "3a", 0, 0, 0], ["Ga", "6c", 0, 0, 0.2825]], "relaxed_in": "r²SCAN", "before_relaxation": {"source": "a calculated one from the Alexandria database", "space_group": "R-3m", "cell": {"a": 4.049, "c": 17.772}, "sites": [["Fe", "6c", 0, 0, 0.1415], ["Fe", "6c", 0, 0, 0.4324], ["Ni", "3a", 0, 0, 0], ["Ga", "6c", 0, 0, 0.2819]]}}, "notes_on_the_results": {"notes": ["The relaxed crystal is itself among the listed phases, one from Alexandria.", "The magnetic order is undecided, since the lowest states are too close to rank with confidence."]}, "run_times": {"relaxation_and_ground_state": ["The learned potential PET-OMat, first guess at the structure, which DFT may not use (7 atoms): 12 s on 4 vCPUs (AMD EPYC).", "r²SCAN single point, 14 runs: from 12 s (7 atoms, 392 k-points, light settings) to 48 s (7 atoms, 392 k-points, spin-polarised, light settings) on 4 vCPUs (Intel Xeon), summing to 6.5 min.", "r²SCAN single point, 10 runs (spin-polarised): from 10 s (14 atoms, 196 k-points, light settings) to 40 s (14 atoms, 675 k-points) on 16 vCPUs (Intel Xeon), summing to 4.0 min.", "r²SCAN relaxation, 4 runs (spin-polarised): from 13 s (7 atoms, 500 k-points, 6 steps) to 26 s (14 atoms, 338 k-points, 5 steps) on 16 vCPUs (Intel Xeon), summing to 79 s.", "r²SCAN single point, 2 runs (spin-polarised, light settings): 55 s (7 atoms, 392 k-points) and 2.4 min (14 atoms, 196 k-points) on 4 vCPUs (Intel Xeon).", "r²SCAN single point with band energies (14 atoms, 675 k-points, bands at 140 k-points, spin-polarised): 38 s on 16 vCPUs (Intel Xeon).", "Together these used 2.2 vCPU-hours."]}}